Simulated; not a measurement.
{"formula": "NaAlF4", "space_group": "Cmcm", "property": "lattice thermal conductivity", "of": {"temperature_K": 300}, "method": {"name": "harmonic phonons by finite displacements in r²SCAN", "program": "Our DFT code for the forces and phonopy 4.13 for the interpolation, with our own scripts for the force constants and sums", "known_error": "In our tests of r²SCAN, 11 of 136 crystals with a measured structure had an imaginary mode, and in 7 crystals whose lowest mode was at 20i to 73i cm⁻¹, VASP's lay within 9 cm⁻¹ of it."}, "notes": ["Wavevectors q are in the reciprocal axes of the conventional cell.", "The remaining notes are on the crystal's structure and ground state.", "The gap of a halide in r²SCAN is typically 25 to 35% too narrow, by our tests."], "caution": "Some of these results are doubtful; see the notes after them.", "structure": {"cell": {"a": 3.622, "b": 14.913, "c": 5.251}, "sites": [["Na", "4c", 0, 0.3046, 0.25], ["Al", "4c", 0, 0.0852, 0.25], ["F", "4a", 0, 0, 0], ["F", "4c", 0, 0.581, 0.25], ["F", "8f", 0, 0.1701, 0.487]], "relaxed_in": "r²SCAN", "starting_structure": "a measured one from the Crystallography Open Database"}, "values": {"conductivity_W_per_m_K": null}, "ground_state": {"method": "r²SCAN", "program": "our DFT code", "energy_above_hull_meV_per_atom": 2, "magnetic_order": "none"}, "notes_on_the_results": {"notes": ["No conductivity was calculated, since the Boltzmann equation needs every phonon to be real.", "There are imaginary modes at 1 of the 6 wavevectors that were calculated. The lowest calculated mode is 41i cm⁻¹ at q = (1/2, 1/2, 0). It has 95% of its kinetic energy on F. F moves furthest. So the crystal would distort at 0 K, unless zero-point motion prevents it. Heat can make such a structure stable, which harmonic phonons can't show."]}, "run_times": {"this_property": ["Our DFT code, r²SCAN single point, 15 runs (12 atoms, 120 k-points): 12 to 20 s each on 4 vCPUs (AMD EPYC), summing to 4.1 min.", "Our DFT code, r²SCAN single point, 41 runs (24 atoms, 60 k-points): 7 to 12 s each on 16 vCPUs (AMD EPYC), summing to 6.5 min.", "Our DFT code, r²SCAN DFPT permittivity and Born charges with their ground state (12 atoms, 80 k-points, further k-points of its own for the field's response): 9 s on 16 vCPUs (AMD EPYC).", "phonopy, phonon spectrum and thermal properties from given force constants (12 atoms): 11 s on 4 vCPUs (Intel Xeon).", "phonopy, phonon density of states from given force constants (12 atoms): 4 s on 4 vCPUs (Intel Xeon).", "Together these used 2.1 vCPU-hours."]}}